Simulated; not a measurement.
{"formula": "Mn6FeRu", "space_group": "Cmmm", "property": "optical response and colour of a metal", "method": {"name": "r²SCAN", "program": "dft", "known_error": "In our tests on 21 metals, its reflectance near 633 nm missed the measured one by 4 percentage points in the median, but by 19 to 28 in copper, TiN and AuAl₂, and in an earlier test by 38 in VN."}, "notes": ["The spectrum is that of independent particles, without local fields or spin–orbit coupling. The free electrons' damping isn't calculated, but taken as 0.1 eV. The transitions between bands are smeared by 0.1 eV, and their lifetimes, which would smooth peaks and dips, are left out.", "A reflectance is a flat surface's at normal incidence, and the colour is that of its mirror reflection in daylight. They and ε are means over polarisations. The film is free-standing and has that mean ε, and the sunlight is AM1.5G. The sphere is far smaller than the wavelength, and a value for a range is a mean over photon energy. The dip is the lowest clear local minimum from 390 to 750 nm, and its place is only rough.", "These are the figures of the magnetic order that is given, and can change much with that order. The plasma energy and colour can be far off if the moments are false.", "The lowest plasmon is taken as the first energy at which ε₁ rises through zero with an ε₂ under 2, or under 5 if that zero is sharp. The strongest peak of energy loss can lie far higher. Over 8 eV ε₁ often grazes zero, so the plasmon can be many eV wide, and another zero could have counted. Its energy hasn't been tested against measurement.", "The remaining notes are on the crystal's structure and ground state.", "r²SCAN puts the magnetic metals Cr, Fe and Co too low in energy beside many of their compounds, so one that has been made can seem unstable, most of all where that element is among its competing phases.", "A non-collinear magnetic order, of which none was calculated, may be lower.", "r²SCAN can give a metal moments that are too large, or that the real one lacks, and can choose the wrong order.", "r²SCAN's large moments on Mn made several metals' volumes over 5% too large in our tests."], "structure": {"cell": {"a": 7.094, "b": 7.851, "c": 3.92}, "sites": [["Mn", "4e", 0.25, 0.25, 0], ["Mn", "4h", 0.2479, 0, 0.5], ["Mn", "4j", 0, 0.2529, 0.5], ["Fe", "2a", 0, 0, 0], ["Ru", "2b", 0.5, 0, 0]], "relaxed_in": "r²SCAN", "starting_structure": "a calculated one from the Alexandria database"}, "values": {"unscreened_plasma_energy_of_free_electrons_eV": 2.78, "least_unscreened_plasma_energy_over_polarisations_eV": 2.25, "polarisation_of_plasmon_and_onset": "along a", "lowest_plasmon_eV": 12.39, "interband_onset_eV": null, "reflectance_percent": {"450 nm": 56, "550 nm": 59, "633 nm": 56, "650 nm": 56}, "permittivity_at_633_nm": {"ε1": 7.0, "ε2": 28}, "dip_in_reflectance": {"wavelength_nm": 720, "reflectance_percent": 54}, "interband_ε2": {"0.5 eV": 36, "0.75 eV": 39, "1 eV": 42, "1.25 eV": 39, "1.5 eV": 31, "2 eV": 28, "3 eV": 19, "5 eV": 7.4}, "colour_CIELAB": {"L*": 81, "a*": -2, "b*": 2, "C*": 3}, "sunlight_absorbed_by_an_opaque_piece_percent": 42, "daylight_through_a_10_nm_film_percent": 15, "width_of_hyperbolic_range_eV": 0.0, "absorption_of_a_small_sphere_in_water_um2_per_um3": {"400 to 700 nm": 11, "700 to 1350 nm": 3.9}, "mean_interband_ε2_from_800_to_2500_nm": 38}, "ground_state": {"method": "r²SCAN", "program": "dft", "energy_above_hull_meV_per_atom": 15, "magnetic_order": "ferrimagnetic"}, "notes_on_the_results": {"notes": ["The free electrons' plasma energy is 2.78 eV (3.4 along a, 2.2 along b and 2.6 along c). The plasmon is given for light polarised along a, where the crystal conducts best. That polarisation's ε₁ first rises through zero at 0.51 eV, but with an ε₂ of 40 that is too damped to count as a plasmon. The lowest zero that is sharp, or has little loss, is the plasmon at 12.39 eV.", "Up to 8 eV, the mean ε₂ of the transitions between bands has a local peak of 42 at 1.0 eV. For light polarised along a, the ε₂ of the transitions between bands is already over 1 at 0.3 eV, the lowest energy that is looked at, so no onset is given. A clear window, in which it stays under 1 just above the plasmon, is looked for only where the plasmon lies under 5 eV.", "The absorption of a small sphere of it in water has no strong, clear peak between 0.5 and 5 eV, but rises to 70 μm² per μm³ by 5 eV. The sphere's plasmon needs ε₁ near −3.5 and a small ε₂.", "From 2.19 eV to 2.48 eV, ε₁ is negative for one polarisation and positive for another, and that is the widest of several such stretches. But to count as hyperbolic it has to be larger in size than ε₂ in both, and no such range is 0.05 eV wide. Within that stretch it comes nearest at 2.24 eV, where ε is −0.89 + 25i along a, 1.0 + 27i along b and 0.29 + 33i along c."]}, "run_times": {"this_property": ["r²SCAN single point with independent-particle optics (8 atoms, 784 k-points, 392-point k-mesh for the optics, 142 bands, k·p interpolation between the k-points, spin-polarised): 61 s on 16 vCPUs (AMD EPYC)."]}}